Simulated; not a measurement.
{"material": "amorphous Si₅₃Al₄₇ oxynitride with 25% N", "family": "silicate glasses and oxynitrides", "design": {"base": "Si", "second": "Al", "second_percent": 47, "third": null, "third_percent": 0, "fourth": null, "fourth_percent": 0, "nitrogen": 25}, "nominal_atomic_percent": {"Al": 18.3, "N": 15.27, "O": 45.8, "Si": 20.63}, "method": "The learned potential PET-MAD-S 1.6 cooled 6 melts of about 101 atoms (starting temperature 3600 to 4300 K) at 80 to 94 K/ps, with its pressure corrected to DFT's, to 45% of their starting temperature, and then to 300 K in a few ps. r²SCAN+rVV10 then relaxed each glass's atoms and volume at 0 K. Springs kept the hot anions from pairing. So fast a quench leaves more disorder than a real glass has, and the composition may really crystallise or unmix. VASP then calculated the cells in r²SCAN+rVV10 at one k-point, without spin. A cell counts as relaxed if no force is over 0.15 eV/Å. A learned potential proposes how the ions follow a strain or a field, and directions in which it slides are pinned. That can leave one cell's modulus a fifth too high. The moduli are Voigt's averages, an upper bound. Neighbours are counted within 1.32 times the cation's usual distance to its three nearest anions, and their means are over the cations. The mean bond length averages each kind of bond's median. The formation energy is from the elements' crystals and molecules, whose runs had their own cutoff and k-meshes, with no correction. The electrons' responses are plain r²SCAN's. The spectrum is of independent electrons on a finer mesh, with the empty bands raised by HSE06's shift. Tauc's line is fitted where α is 30,000 to 200,000 per cm, and no gap is given where it ends well below the cells' lowest transitions. The index is at 633 nm, from ε∞ in a finite field, with that spectrum's dispersion.", "check_against_measurements": {"summary": "Against measurements on dense films and bulk glasses of oxides and oxynitrides, this method's mean error, and its root-mean-square error in a change, were: density 1% low and 5% (45 cases); Young's modulus 18% low and 21% (29 cases); index 1% high and 3% (34 cases); dielectric constant κ 3% low and 37% (76 cases); Tauc gap 13% low and 23% (31 cases, and 1 with no value). Over amorphous materials of all sorts, they were 1% high and 2% for 50 bond lengths, and 1% high and 13% for 53 coordination numbers. No formation energy or thermal conductivity was compared.", "properties": {"density": {"bar": "met", "least_change_taken_as_resolved": "12%"}, "Young's modulus": {"bar": "missed, with an error in a change of 21% (23% among films), against a bar of 11% and 64% for predicting no change", "least_change_taken_as_resolved": "26%"}, "refractive index": {"bar": "missed, with an error in a change of 4.1% among films, against a bar of 3.5% and 19% for predicting no change", "least_change_taken_as_resolved": "7%"}, "dielectric constant κ": {"bar": "missed, with an error in a change of 37% (45% among films), against a bar of 15% and 90% for predicting no change", "least_change_taken_as_resolved": "45%"}, "Tauc gap": {"bar": "missed, with an error in a change of 23%, against a bar of 9% and 39% for predicting no change", "least_change_taken_as_resolved": "26%"}, "mean bond length": {"bar": "missed, with an error in a change of 2.7% among films, against a bar of 2% and 22% for predicting no change", "least_change_taken_as_resolved": "4%"}, "mean coordination number": {"bar": "missed, with an error in a change of 13% (15% among films), against a bar of 10% and 69% for predicting no change", "least_change_taken_as_resolved": "17%"}}}, "density_g_per_cm3": {"mean": 2.822, "standard_error": 0.062, "cells": 6}, "youngs_modulus_gpa": {"mean": 141.499, "standard_error": 9.914, "cells": 6}, "refractive_index": {"mean": 1.701, "standard_error": 0.021, "cells": 4}, "static_dielectric_constant": {"mean": 7.09, "standard_error": 0.571, "cells": 4}, "tauc_gap_ev": {"mean": 5.614, "standard_error": 0.064, "cells": 4}, "mean_coordination": {"mean": 4.174, "standard_error": 0.026, "cells": 6}, "mean_bond_length_angstrom": {"mean": 1.744, "standard_error": 0.003, "cells": 6}, "formation_energy_ev_per_atom": {"mean": -2.528, "standard_error": 0.013, "cells": 6}, "reuss_lower_bound_on_youngs_modulus_gpa": 132.719, "neighbours": {"Al": {"N": {"number": 1.324, "median_distance_angstrom": 1.875}, "O": {"number": 3.018, "median_distance_angstrom": 1.813}}, "N": {"Al": {"number": 1.581, "median_distance_angstrom": 1.875}, "Si": {"number": 1.71, "median_distance_angstrom": 1.713}}, "O": {"Al": {"number": 1.209, "median_distance_angstrom": 1.813}, "Si": {"number": 1.242, "median_distance_angstrom": 1.634}}, "Si": {"N": {"number": 1.272, "median_distance_angstrom": 1.713}, "O": {"number": 2.752, "median_distance_angstrom": 1.634}}}, "spectrum": {"note": "Near and below the gap it includes the defect states that so fast a quench leaves.", "photon_energy_ev": [4.6, 5.1, 5.6, 6.1, 6.6, 7.1, 7.6, 8.1, 8.6], "epsilon_2": [0.003, 0.011, 0.038, 0.113, 0.221, 0.431, 0.743, 1.034, 1.437]}, "notes_on_the_results": {"remarks": ["HSE06's highest filled and lowest empty levels at Γ, which may be a defect's, lie 4.59, 4.72, 4.91, 5.16 eV apart in the cells. It puts the six levels on each side of the gap 0.98 eV further apart, on average, than r²SCAN does.", "Tauc's line is fitted to the cells' mean r²SCAN spectrum of independent electrons, raised by that much, where α is 30,000 to 200,000 cm⁻¹. α first reaches 10,000 cm⁻¹ at 5.90 eV and 100,000 cm⁻¹ at 7.35 eV.", "The cells' own indices are 1.728, 1.663, 1.745, 1.666, and those cells' mean density is 2.845 g/cm³."]}, "run_times": ["melt and quench on the learned potential PET-MAD-S 1.6 (with VASP's single points, to correct its pressure), 6 runs (100 to 103 atoms): 3,246 to 6,123 s each on 4 vCPUs (AMD EPYC, Intel Xeon).", "r²SCAN+rVV10 relaxation in VASP, 6 runs (100 to 103 atoms): 180 to 487 s each on 16 vCPUs (AMD EPYC, Intel Xeon).", "r²SCAN response to a field in VASP, 4 runs (100 to 103 atoms): 414 to 1,197 s each on 16 vCPUs (AMD EPYC, Intel Xeon).", "r²SCAN+rVV10 force constants in VASP, 4 runs (100 to 103 atoms): 332 to 675 s each on 16 vCPUs (AMD EPYC, Intel Xeon).", "r²SCAN+rVV10 elastic constants in VASP, 6 runs (100 to 103 atoms): 463 to 1,079 s each on 16 vCPUs (AMD EPYC, Intel Xeon).", "HSE06 levels in VASP, 4 runs (100 to 103 atoms): 108 to 155 s each on 16 vCPUs (AMD EPYC).", "r²SCAN optical spectrum in VASP, 4 runs (100 to 103 atoms): 335 to 557 s each on 16 vCPUs (AMD EPYC)."]}